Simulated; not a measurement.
{"formula": "CrNiB", "space_group": "C2/m", "property": "electric field gradients and quadrupole couplings", "method": {"name": "r²SCAN", "program": "our DFT code", "known_error": "In our tests on 74 crystals, none a known magnet or with a U, 83 quadrupole couplings lay typically 10% from the measured ones, but small ones can be far off, and in four salts with nearly degenerate d orbitals Fe's Mössbauer splittings were mostly 1.6 to 3 times too large."}, "notes": ["The gradients are for atoms at rest. Vzz is the tensor's principal value of largest size. A coupling is the size of eQVzz/h, for the isotope's tabulated quadrupole moment Q (Stone, IAEA, INDC(NDS)-0833, 2021).", "The gradient at Ni is less sure than the known error says. In our repeats of gradients over 0.3 × 10²¹ V/m² that passed our other checks, our DFT code's and VASP's sizes differed by over a quarter at 17 of 48 sites of Ni and 12 of 44 of Ir, against 4% of all others.", "The gradients are those of the magnetic state, whose order, uneven filling of the orbitals or slight distortion can give a site a gradient or an asymmetry that the structure's symmetry forbids. Where it makes a site's atoms differ, the largest is given. An NQR line leaves out the hyperfine field of that order, which would split it.", "The remaining notes are on the crystal's structure and ground state.", "r²SCAN puts the magnetic metals Cr, Fe and Co too low in energy beside many of their compounds, so one that has been made can seem unstable, most of all where that element is among its competing phases.", "r²SCAN can give a metal moments that are too large, or that the real one lacks, and can choose the wrong order."], "caution": "Some of these results are doubtful; see the notes after them.", "structure": {"cell": {"a": 8.071, "b": 2.996, "c": 5.728, "beta": 126.15}, "sites": [["Cr", "4i", 0.0822, 0, 0.3437], ["Ni", "4i", 0.3163, 0, 0.9053], ["B", "4i", 0.3741, 0, 0.3366]], "relaxed_in": "r²SCAN", "starting_structure": "a calculated one from the Alexandria database"}, "values": {"sites": {"Cr": {"Vzz_1e21_V_per_m2": -1.05, "asymmetry": 0.15, "isotope": "53Cr", "quadrupole_coupling_size_MHz": 3.8, "highest_NQR_line_MHz": 1.91}, "Ni": {"Vzz_1e21_V_per_m2": -1.67, "asymmetry": 0.31, "isotope": "61Ni", "quadrupole_coupling_size_MHz": 6.54, "highest_NQR_line_MHz": 3.32}, "B": {"Vzz_1e21_V_per_m2": 0.17, "asymmetry": 0.83, "Vzz_axis": "along c", "isotope": "11B", "quadrupole_coupling_size_MHz": 0.163, "highest_NQR_line_MHz": 0.09}}}, "ground_state": {"method": "r²SCAN", "program": "our DFT code", "energy_above_hull_meV_per_atom": 31, "magnetic_order": "antiferromagnetic"}, "notes_on_the_results": {"notes": ["By Löwdin's projections, B's p orbital along the axis of Vzz holds 0.97 electrons, and the two across it 0.93 each on average. These counts move charge from anions to cations, so they compare only between sites with like neighbours, and to about 0.03 electron. In our tests an imbalance of under 0.2 electron followed the gradient poorly.", "At Cr and Ni, a coarser mesh of k-points may change the gradient by up to a quarter, or by 0.04 × 10²¹ V/m² where it is small.", "Where the asymmetry is near 1, Vzz's sign and axis say little."]}, "run_times": {"this_property": ["Our DFT code, r²SCAN single point with electric field gradients, 2 runs (6 atoms, spin-polarised): 2.0 min (3,300 k-points) and 3.8 min (7,098 k-points) on 16 vCPUs (AMD EPYC).", "Our DFT code, r²SCAN single point (6 atoms, 1,512 k-points, spin-polarised): 70 s on 16 vCPUs (AMD EPYC).", "Together these used 1.8 vCPU-hours."]}}